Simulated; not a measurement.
{"step": "SiH3I* → SiH2I* + H*", "face": "NiSi₂(111)", "about": "Part of a network of reactions for the thermal atomic layer deposition of NiSi2 on itself. The slab was cut from the crystal at rev-vdW-DF2's lattice (a = 5.437 Å), and is 10.9 Å thick, with its lowest 50% of atoms held and Si outermost. In rev-vdW-DF2 it had the lowest surface energy of 18 endings of 9 low-index faces that aren't polar, each in its smallest cell, at chemical potentials midway between those of the film's equilibria with its two neighbouring solids. In rev-vdW-DF2's tests of this slab with Cl, CO and an adatom, a finer k-mesh than the energies' moved an energy of adsorption by up to 0.02 eV (2.5%), a wider cell (where the site was the same) by 0.009 eV (1.1%), and more held layers by 0.01 eV (1.2%), where the percentages are of those energies' mean size.", "method": "Plane-wave PAW DFT in our DFT code. rev-vdW-DF2 made the structures and vibrations, from starts that learned potentials proposed, and r²SCAN+rVV10, optB88-vdW and RPBE are single points on those structures. optB88-vdW is close kin to rev-vdW-DF2, so their agreement shows little, and RPBE has no dispersion, so it binds large fragments too weakly. A star marks what is adsorbed. Each fragment is alone in its cell on a clean face, where a film that grows is crowded and rough. Energies are electronic, with no zero-point energy unless they say so. The slab is Ni36Si72, with its lowest 54 atoms held, in a cell of 1.15 nm² by 27.5 Å, with a dipole correction. Its k-mesh is 2×2 shifted for structures and 3×3 shifted for energies, which are extrapolated from a Gaussian smearing of 0.2 eV. Each energy had a search for lower electronic states. rev-vdW-DF2's also tested for a magnet, and the other methods have spin only where it found one. Wavenumbers are with the slab held still, so by the reduced mass the stretch of a bond to one of its atoms is too low, by up to about half where that atom is much the lighter. Reactants and products are each at their lowest found, and apart, from runs that aren't among those timed here. For a metal complex that any cycle doses, a whole silane, H2, O2, O3 and N2O, that is only among the forms in which it lands from the gas. Free molecules and solids were relaxed in rev-vdW-DF2 too, in cells and meshes of their own, and each method has one cutoff for them and the slab. Atoms count as bonded within 1.22 times the sum of their covalent radii plus 0.1 Å, and hollows of different stacking aren't told apart.", "search": "The learned potential PET-MAD began 18 scans and 40 guesses with the bonds half made, and refined the lowest, which it also tried at 24 other places. Another learned potential climbed from 32 copies of the lowest tops. DFT tried 3 of the lowest paths, and a lower one may exist. Moves between sites and conformers are taken to be faster than the step. One calculator jumped between all these structures, which is the likely cause of any warning on its trajectory's energy.", "known_errors": ["Against 15 barriers of small molecules on Ru, Rh, Ir and NiAl, derived from measurements (three are those of functionals that match molecular beams, one of them RPBE), the mean absolute error was 0.41 eV (46% of the mean size) in rev-vdW-DF2, 0.50 (55%) in r²SCAN+rVV10, 0.35 (39%) in optB88-vdW and 0.16 (18%) in RPBE. On average rev-vdW-DF2 put the 7 from the gas 0.56 eV (77%) too low, the 5 splittings on the surface 0.29 eV (31%) too low and the 3 recombinations 0.28 eV (22%) too high. In rev-vdW-DF2, 29 differences between them of over 0.2 eV (0.87 on average) were 58% off, and 86% had the right sign. So rev-vdW-DF2 missed our pass mark (0.2 eV and 25%, with differences under 50% off and 85% right in sign). RPBE met it. Trends between faces are barely tested. No measured case had a halogen, a precursor or a large ligand, or was on Mo or a silicide.", "A random 162 steps were searched again on PET-MAD alone, about three times as hard and from another seed. In rev-vdW-DF2 its top was over 0.1 eV lower (about 14% of a typical barrier) in 24, and that much higher in 11. Only 10 of the lower ones were converged saddles that lead to the products, and those were at most 0.5 eV lower.", "As a test of the program alone, VASP made r²SCAN+rVV10 single points on the same structures for 1099 steps of smaller fragments without spin. Its barriers differed from our DFT code's by a mean 0.004 eV (0.6% of their mean size), and by at most 0.03."], "outcome": "The top is a saddle that was converged on DFT's forces, with a negative curvature along its mode. DFT relaxations from its two sides gave the structures before and after it. Those could stop at 0.05 eV/Å, so either may be a shelf and no true minimum.", "top_above_the_reactants_eV": {"rev-vdW-DF2": 0.49, "r²SCAN+rVV10": 0.53, "optB88-vdW": 0.53, "RPBE": 0.6, "range": "0.11 eV, 20% of their mean size (0.04 eV without RPBE)"}, "top_above_the_free_molecule_eV": {"rev-vdW-DF2": 0.1, "r²SCAN+rVV10": 0.15, "optB88-vdW": 0.07, "RPBE": 0.77, "range": "0.70 eV, 257% of their mean size (0.08 eV without RPBE)", "signs": "agree"}, "reaction_energy_eV": {"rev-vdW-DF2": -0.81, "r²SCAN+rVV10": -1.02, "optB88-vdW": -0.79, "RPBE": -0.7, "range": "0.32 eV, 39% of their mean size (0.23 eV without RPBE)", "signs": "agree"}, "rates": {"about": "By transition-state theory, at kT/h over the highest in free energy of the top and the two sides, with no tunnelling, diffusion or count of equivalent paths. Where two fragments meet, a constant is per site, and is to be multiplied by both coverages. The adsorbate's atoms vibrate harmonically on a rigid slab, with imaginary modes and those under 50 cm⁻¹ raised to that, which understates the entropy of what is loosely bound.", "°C": [200, 300, 400], "forward": {"rev-vdW-DF2_zero_point_change_to_the_top_eV": -0.11, "rev-vdW-DF2_prefactor_over_the_top_at_300_°C_per_s": "8.1e+11", "log10_rate_constant_per_s": {"rev-vdW-DF2": [7.8, 8.5, 9.1], "r²SCAN+rVV10": [7.3, 8.1, 8.7], "optB88-vdW": [7.3, 8.2, 8.7], "RPBE": [6.6, 7.6, 8.2], "range": [1.2, 0.9, 0.9], "range_without_RPBE": [0.5, 0.4, 0.4]}}, "backward": {"rev-vdW-DF2_zero_point_change_to_the_top_eV": -0.08, "rev-vdW-DF2_prefactor_over_the_top_at_300_°C_per_s": "5.8e+12", "log10_rate_constant_per_s": {"rev-vdW-DF2": [-0.2, 2.1, 3.7], "r²SCAN+rVV10": [-3.0, -0.2, 1.8], "optB88-vdW": [-0.5, 1.8, 3.5], "RPBE": [-0.3, 2.0, 3.7], "range": [2.8, 2.3, 1.9], "range_without_RPBE": [2.8, 2.3, 1.9]}}, "from_the_gas": {"about": "Of an ideal gas that is trapped at every collision, and then either leaves or takes this step, on 15 sites a nm².", "collisions_per_site_and_s_at_10_Pa": [6400.0, 5800.0, 5400.0], "log10_chance_per_collision": {"rev-vdW-DF2": [-4.2, -4.0, -3.8], "r²SCAN+rVV10": [-4.7, -4.4, -4.1], "optB88-vdW": [-3.9, -3.7, -3.5], "RPBE": [-11.3, -9.9, -8.8], "range": [7.4, 6.2, 5.3], "range_without_RPBE": [0.8, 0.7, 0.6]}}}, "in_rev-vdW-DF2": {"apart": {"SiH3I*": "no bond to the slab", "H*": "H to 1 Si", "SiH2I*": "Si to 1 Si"}, "along_the_path": {"before": {"eV_against_the_top_on_the_structures_mesh": -0.52, "parting_Si1–H2_Å": 1.49, "bonded": "no bond to the slab"}, "top": {"eV_against_the_top_on_the_structures_mesh": 0.0, "parting_Si1–H2_Å": 1.69, "bonded": "Si to 1 Si; H to 1 Si"}, "after": {"eV_against_the_top_on_the_structures_mesh": -1.29, "parting_Si1–H2_Å": 3.88, "bonded": "Si to 1 Si; H to 1 Si"}}, "at_the_top": {"bonds_to_the_slab_Å": {"Si1–Si(s)": [2.72], "H2–Si(s)": [1.86]}, "own_bonds_Å": {"Si1–H2": 1.69, "Si1–H3": 1.5, "Si1–H4": 1.51, "Si1–I5": 2.51}, "bader_charge_e": -0.2, "bader_charges_e": {"Si1": 1.99, "H2": -0.47, "H3": -0.62, "H4": -0.62, "I5": -0.48}, "work_function_eV": {"clean": 4.74, "with_it": 4.96}, "largest_move_of_a_slab_atom_Å": 0.18, "wavenumbers_cm-1": "456i 17 23 56 113 270 305 420 524 600 760 950 1149 2045 2067", "structure_Å": "Si1 0.00 0.00 2.53; H2 -1.29 -0.03 1.44; H3 -0.88 -0.56 3.61; H4 1.34 -0.59 2.88; I5 0.09 2.43 3.12; Si(s) 1.12 0.30 0.07; Si(s) -2.51 0.28 0.07"}}, "notes": ["SiH3I* is taken as it lands from the gas, with no full bond from its Si to the slab. A form with one may be much lower, and may be the one in which it lands on another face.", "In RPBE the reactant lies above the free molecule at this structure, so that method's rates here mean little."], "run_times": ["a search for a fragment's poses with the learned potential PET-MAD (113 atoms): 282 s on 16 vCPUs (AMD EPYC).", "a search for a step's saddles with the learned potential PET-MAD (113 atoms): 2,571 s on 16 vCPUs (AMD EPYC).", "rev-vdW-DF2 search for a saddle and its ends in our DFT code, with the learned potential PET-MAD choosing the steps, 2 runs (113 atoms): 657 to 1,036 s each on 16 vCPUs (AMD EPYC, Intel Xeon).", "rev-vdW-DF2 relaxation of a slab in our DFT code (108 atoms): 33 s on 16 vCPUs (AMD EPYC).", "rev-vdW-DF2 single point on a slab in our DFT code, with a search for lower electronic states, 3 runs (108 to 113 atoms): 26 to 789 s each on 16 vCPUs (AMD EPYC, Intel Xeon).", "r²SCAN+rVV10 single point on a slab in our DFT code, with a search for lower electronic states, 2 runs (108 to 113 atoms): 128 to 271 s each on 16 vCPUs (AMD EPYC, Intel Xeon).", "optB88-vdW single point on a slab in our DFT code, with a search for lower electronic states, 2 runs (108 to 113 atoms): 47 to 230 s each on 16 vCPUs (AMD EPYC, Intel Xeon).", "RPBE single point on a slab in our DFT code, with a search for lower electronic states, 2 runs (108 to 113 atoms): 45 to 186 s each on 16 vCPUs (AMD EPYC, Intel Xeon).", "searches for saddles and their ends with a learned potential, and not DFT (113 atoms): 16 s on one shared H100.", "rev-vdW-DF2 force constants of an adsorbate by finite differences in our DFT code (113 atoms): 527 s on 16 vCPUs (Intel Xeon)."]}